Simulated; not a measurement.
{"material": "amorphous Hf₆₄La₃₆ oxide", "family": "amorphous high-κ oxides", "design": {"base": "Hf", "second": "La", "second_percent": 36, "third": null, "third_percent": 0, "fourth": null, "fourth_percent": 0, "nitrogen": 0}, "nominal_atomic_percent": {"Hf": 22.7, "La": 12.77, "O": 64.54}, "method": "The learned potential PET-MAD-S 1.6 cooled 6 melts of about 100 atoms (starting temperature 4300 to 4500 K) at 96 to 99 K/ps, with its pressure corrected to DFT's, to 45% of their starting temperature, and then to 300 K in a few ps. r²SCAN+rVV10 then relaxed each glass's atoms and volume at 0 K. Springs kept the hot anions from pairing. So fast a quench leaves more disorder than a real glass has, and the composition may really crystallise or unmix. VASP then calculated the cells in r²SCAN+rVV10 at one k-point, without spin. A cell counts as relaxed if no force is over 0.15 eV/Å. A learned potential proposes how the ions follow a strain or a field, and directions in which it slides are pinned. That can leave one cell's modulus a fifth too high. The moduli are Voigt's averages, an upper bound. Neighbours are counted within 1.32 times the cation's usual distance to its three nearest anions, and their means are over the cations. The mean bond length averages each kind of bond's median. The formation energy is from the elements' crystals and molecules, whose runs had their own cutoff and k-meshes, with no correction. The electrons' responses are plain r²SCAN's. The spectrum is of independent electrons on a finer mesh, with the empty bands raised by HSE06's shift. Tauc's line is fitted where α is 30,000 to 200,000 per cm, and no gap is given where it ends well below the cells' lowest transitions. The index is at 633 nm, from ε∞ in a finite field, with that spectrum's dispersion.", "check_against_measurements": {"summary": "Against measurements on dense films and bulk glasses of oxides and oxynitrides, this method's mean error, and its root-mean-square error in a change, were: density 1% low and 5% (45 cases); Young's modulus 18% low and 21% (29 cases); index 1% high and 3% (34 cases); dielectric constant κ 3% low and 37% (76 cases); Tauc gap 13% low and 23% (31 cases, and 1 with no value). Over amorphous materials of all sorts, they were 1% high and 2% for 50 bond lengths, and 1% high and 13% for 53 coordination numbers. No formation energy or thermal conductivity was compared.", "properties": {"density": {"bar": "met", "least_change_taken_as_resolved": "12%"}, "Young's modulus": {"bar": "missed, with an error in a change of 21% (23% among films), against a bar of 11% and 64% for predicting no change", "least_change_taken_as_resolved": "26%"}, "refractive index": {"bar": "missed, with an error in a change of 4.1% among films, against a bar of 3.5% and 19% for predicting no change", "least_change_taken_as_resolved": "7%"}, "dielectric constant κ": {"bar": "missed, with an error in a change of 37% (45% among films), against a bar of 15% and 90% for predicting no change", "least_change_taken_as_resolved": "57%"}, "Tauc gap": {"bar": "missed, with an error in a change of 23%, against a bar of 9% and 39% for predicting no change", "least_change_taken_as_resolved": "26%"}, "mean bond length": {"bar": "missed, with an error in a change of 2.7% among films, against a bar of 2% and 22% for predicting no change", "least_change_taken_as_resolved": "4%"}, "mean coordination number": {"bar": "missed, with an error in a change of 13% (15% among films), against a bar of 10% and 69% for predicting no change", "least_change_taken_as_resolved": "17%"}}}, "known_limit": "In the comparison with measurements, five of nine films with much La or Zr had a calculated κ of 1.6 to 1.8 times the measured one, though two of LaLuO₃ had a third too little. So a rise in κ that comes from adding either may not be real.", "density_g_per_cm3": {"mean": 8.17, "standard_error": 0.12, "cells": 6}, "youngs_modulus_gpa": {"mean": 118.305, "standard_error": 6.676, "cells": 6}, "refractive_index": {"mean": 2.078, "standard_error": 0.017, "cells": 4}, "static_dielectric_constant": {"mean": 22.566, "standard_error": 1.694, "cells": 4}, "tauc_gap_ev": {"mean": 5.445, "standard_error": 0.047, "cells": 4}, "mean_coordination": {"mean": 6.58, "standard_error": 0.086, "cells": 6}, "mean_bond_length_angstrom": {"mean": 2.257, "standard_error": 0.004, "cells": 6}, "formation_energy_ev_per_atom": {"mean": -3.766, "standard_error": 0.006, "cells": 6}, "reuss_lower_bound_on_youngs_modulus_gpa": 101.961, "neighbours": {"Hf": {"O": {"number": 6.096, "median_distance_angstrom": 2.09}}, "La": {"O": {"number": 7.447, "median_distance_angstrom": 2.502}}, "O": {"Hf": {"number": 2.148, "median_distance_angstrom": 2.09}, "La": {"number": 1.466, "median_distance_angstrom": 2.502}}}, "spectrum": {"note": "Near and below the gap it includes the defect states that so fast a quench leaves.", "photon_energy_ev": [4.4, 4.9, 5.4, 5.9, 6.4, 6.9, 7.4, 7.9, 8.4], "epsilon_2": [0.0, 0.0, 0.035, 0.332, 1.278, 2.888, 4.362, 4.86, 5.122]}, "notes_on_the_results": {"remarks": ["HSE06's highest filled and lowest empty levels at Γ, which may be a defect's, lie 5.21, 5.03, 5.22, 5.07 eV apart in the cells. It puts the six levels on each side of the gap 1.13 eV further apart, on average, than r²SCAN does.", "Tauc's line is fitted to the cells' mean r²SCAN spectrum of independent electrons, raised by that much, where α is 30,000 to 200,000 cm⁻¹. α first reaches 10,000 cm⁻¹ at 5.60 eV and 100,000 cm⁻¹ at 6.25 eV.", "The cells' own indices are 2.101, 2.050, 2.046, 2.115, and those cells' mean density is 8.252 g/cm³."]}, "run_times": ["melt and quench on the learned potential PET-MAD-S 1.6, 6 runs (96 to 104 atoms): 4,914 to 8,877 s each on 4 vCPUs (AMD EPYC, Intel Xeon).", "r²SCAN+rVV10 relaxation in VASP, 6 runs (96 to 104 atoms): 467 to 5,344 s each on 16 vCPUs (AMD EPYC, Intel Xeon).", "r²SCAN response to a field in VASP, 4 runs (96 to 104 atoms): 1,469 to 3,725 s each on 16 vCPUs (AMD EPYC, Intel Xeon).", "r²SCAN response to a field in VASP (again, by damped steps, as the Born charges had missed their sum rule), 2 runs (96 atoms): 2,669 to 2,773 s each on 16 vCPUs (AMD EPYC, Intel Xeon).", "r²SCAN+rVV10 force constants in VASP, 4 runs (96 to 104 atoms): 794 to 1,694 s each on 16 vCPUs (AMD EPYC, Intel Xeon).", "r²SCAN+rVV10 elastic constants in VASP, 6 runs (96 to 104 atoms): 1,416 to 4,080 s each on 16 vCPUs (AMD EPYC, Intel Xeon).", "HSE06 levels in VASP, 4 runs (96 to 104 atoms): 280 to 495 s each on 16 vCPUs (AMD EPYC, Intel Xeon).", "r²SCAN optical spectrum in VASP, 4 runs (96 to 104 atoms): 707 to 1,471 s each on 16 vCPUs (AMD EPYC, Intel Xeon)."]}